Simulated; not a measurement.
{"formula": "C8H22N2O7", "space_group": "P2_1", "property": "refractive index and optical absorption", "method": {"name": "r²SCAN+rVV10 by independent particles, moved to HSE06's gap, without excitons, local fields, phonons or spin–orbit coupling", "program": "dft", "known_error": "In our tests on three crystals of molecules or rare-gas atoms the refractive index was 6 to 9% too high, partly because their relaxed cells are denser than the measured ones."}, "notes": ["The onsets rest on HSE06's gap, which is too narrow in such crystals, and leave out excitons, which lower a real edge and so take back much of that error, or reverse it. In our two tests, that gap lay 0.3 and 0.4 eV above the measured edge of absorption.", "Coordinates of k are in the reciprocal axes of the conventional cell.", "The remaining notes are on the crystal's structure and ground state.", "In a crystal of molecules, the gap in r²SCAN+rVV10 was typically 35 to 45% narrower than by G₀W₀ in our tests."], "values": {"refractive_index_at_long_wavelengths": 1.56, "electronic_permittivity": 2.42, "refractive_index_at_589_nm": 1.57, "refractive_index_at_589_nm_by_polarisation": {"along b": 1.53, "at 31° from c": 1.58, "at 44° from a": 1.6}, "birefringence_at_long_wavelengths": 0.063, "birefringence_at_589_nm": 0.068, "abbe_number": 63, "onset_of_direct_absorption_at_1_per_μm_eV": 6.5, "onset_above_band_gap_eV": 0.01, "onset_of_direct_absorption_at_10_per_μm_eV": 6.56, "direct_absorption_at_589_nm_per_μm": 0, "efficiency_of_an_ideal_solar_cell_0.5_μm_thick_by_direct_absorption_percent": 0.0}, "structure": {"cell": {"a": 4.695, "b": 15.624, "c": 8.568, "beta": 102.78}, "sites": [["C", "2a", 0.0168, 0, 0.1777], ["C", "2a", 0.0357, 0.3756, 0.0088], ["C", "2a", 0.067, 0.558, 0.9686], ["C", "2a", 0.0763, 0.5395, 0.6789], ["C", "2a", 0.1171, 0.4106, 0.86], ["C", "2a", 0.1897, 0.2563, 0.3118], ["C", "2a", 0.2023, 0.3535, 0.2962], ["C", "2a", 0.4472, 0.3916, 0.4248], ["H", "2a", -0.0056, 0.3796, 0.313], ["H", "2a", 0.0293, 0.2884, 0.7634], ["H", "2a", 0.0107, 0.123, 0.0622], ["H", "2a", -0.0025, 0.2325, 0.2263], ["H", "2a", 0.0453, 0.0986, 0.3543], ["H", "2a", 0.026, 0.037, 0.9317], ["H", "2a", 0.0306, 0.4979, 0.5744], ["H", "2a", 0.1392, 0.3574, 0.6418], ["H", "2a", 0.1665, 0.2406, 0.4326], ["H", "2a", 0.2124, 0.8617, 0.3293], ["H", "2a", 0.1284, 0.1247, 0.6526], ["H", "2a", 0.2546, 0.9914, 0.2074], ["H", "2a", 0.3045, 0.5607, 0.0107], ["H", "2a", 0.296, 0.6883, 0.5168], ["H", "2a", 0.3091, 0.5552, 0.7077], ["H", "2a", 0.3715, 0.652, 0.3641], ["H", "2a", 0.3544, 0.4137, 0.8771], ["H", "2a", 0.3389, 0.0449, 0.6773], ["H", "2a", 0.452, 0.3939, 0.1339], ["H", "2a", 0.3887, 0.1731, 0.8821], ["H", "2a", 0.4366, 0.2121, 0.1729], ["H", "2a", 0.4596, 0.7587, 0.0474], ["O", "2a", 0.2101, 0.6775, 0.4041], ["O", "2a", 0.2179, 0.8513, -0.0053], ["O", "2a", 0.3276, 0.1057, 0.7031], ["O", "2a", 0.3612, 0.9359, 0.6168], ["O", "2a", 0.3763, 0.2208, 0.9543], ["O", "2a", 0.4411, 0.3729, 0.5679], ["O", "2a", 0.4477, 0.2157, 0.2883], ["N", "2a", 0.008, 0.3506, 0.7252], ["N", "2a", 0.2454, 0.3781, 0.1406]], "relaxed_in": "r²SCAN+rVV10", "starting_structure": "a measured one from the Crystallography Open Database"}, "ground_state": {"method": "r²SCAN+rVV10", "program": "dft", "energy_above_hull_meV_per_atom": 88, "magnetic_order": "none"}, "notes_on_the_results": {"notes": ["Every transition is moved up by 1.25 eV, which makes the least direct gap 6.50 eV, as in HSE06. That is also its band gap, to within 0.02 eV.", "The transition across r²SCAN+rVV10's least direct gap, at the zone-boundary point k = (0.5, 0, −0.5), is weak: its Kane energy 2|p|²/m is 0.04 eV, as a mean over polarisations. Several states lie at each end, and the Kane energy is summed over those at one end. The first transition at that point whose mean Kane energy is 1 eV or more lies 1.04 eV higher. But absorption is strong just above that gap, so the transition across the least direct gap doesn't describe the edge.", "Some polarisation reaches 1 per μm at 6.50 eV, and at 7.00 eV all of them do, a spread of 0.50 eV. The first polarisation lies at 45° from c and the last along b, 90° apart.", "Up to 14 eV, the mean ε₂, smoothed by 0.1 eV, has peaks of 0.78 at 6.7 eV, 1.3 at 7.9 eV, 0.95 at 8.9 eV and 1.7 at 10.3 eV.", "The remaining notes are on the crystal's structure and ground state.", "Its volume ends 6% smaller than in the measured structure from which it began. The calculation leaves out thermal and zero-point expansion."]}, "run_times": {"this_property": ["HSE06 single point with band energies (78 atoms, 10 k-points, bands at 6 k-points): 41 s on 16 vCPUs (AMD EPYC).", "r²SCAN+rVV10 single point with independent-particle optics (78 atoms, 30 k-points, 271 bands, k·p interpolation between the k-points): 71 s on 16 vCPUs (AMD EPYC).", "r²SCAN+rVV10 single point with independent-particle optics (78 atoms, 30 k-points, 1 k-point for the optics, 117 empty bands): 50 s on 16 vCPUs (AMD EPYC).", "Together these used 43 vCPU-minutes."]}}